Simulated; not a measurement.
{"material": "amorphous Ge₃₀S₄₀Se₃₀", "nominal_atomic_percent": {"Ge": 30.0, "S": 40.0, "Se": 30.0}, "how_its_cells_were_made": "A learned potential (a NEP) cooled 6 melts of about 100 atoms (starting temperature 1200 K) at 0.7 K/ps, under 0.3 GPa, and another, PET-MAD, annealed them. VASP, in r²SCAN+rVV10 without spin, then relaxed each glass's atoms and volume at 0 K. The melts were cooled under a load, which was chosen to bring six trial glasses near their measured densities. So fast a quench leaves more disorder than a real glass has, and the composition may really crystallise or unmix.", "cell": "Number 6 of 6. One cell's values scatter about the glass's.", "atoms_in_the_cell": {"Ge": 30, "S": 40, "Se": 30}, "structure": {"method": "A learned potential's quench, last relaxed in r²SCAN+rVV10 by our DFT code.", "cubic_cell_side_angstrom": 14.124, "positions_angstrom": {"Ge": [[0.84, 8.09, 7.23], [1.49, 1.31, 3.77], [7.16, 10.97, 5.6], [13.22, 2.85, 4.37], [10.39, 9.93, 5.96], [13.18, 0.57, 7.29], [5.91, 3.72, 10.03], [9.7, 0.26, 13.76], [12.17, 11.98, 12.71], [8.25, 2.19, 2.63], [3.91, 9.71, 6.99], [3.53, 12.15, 12.68], [6.79, 3.9, 5.4], [9.04, 7.78, 13.89], [0.15, 4.39, 12.99], [7.48, 6.44, 11.08], [0.97, 10.54, 0.37], [14.0, 5.66, 2.21], [3.47, 8.79, 1.98], [7.14, 12.17, 12.48], [11.52, 6.15, 13.96], [11.78, 6.99, 7.64], [11.85, 0.61, 10.6], [8.38, 5.86, 7.9], [4.83, 1.84, 3.23], [8.6, 9.15, 3.0], [14.11, 6.23, 9.98], [0.25, 2.82, 9.85], [7.25, 0.4, 5.48], [5.28, 0.52, 10.92]], "S": [[8.34, 7.55, 9.33], [12.17, 2.77, 10.04], [10.96, 11.92, 5.67], [2.44, 8.9, 14.1], [3.67, 0.23, 12.38], [8.85, 0.48, 3.92], [6.49, 5.67, 6.74], [9.07, 9.68, 0.87], [4.77, 0.93, 8.76], [7.02, 7.59, 12.89], [13.03, 7.26, 1.02], [11.42, 9.14, 7.84], [9.57, 5.95, 0.94], [13.58, 1.19, 2.9], [5.39, 11.16, 13.45], [6.64, 12.97, 10.47], [5.3, 9.98, 8.72], [4.28, 2.92, 8.77], [6.28, 2.15, 1.59], [0.56, 6.39, 12.11], [2.16, 11.05, 7.49], [5.42, 5.82, 10.46], [8.25, 9.37, 6.61], [13.56, 6.58, 6.34], [8.85, 4.66, 11.33], [7.33, 2.23, 6.78], [7.59, 13.7, 14.03], [5.67, 8.93, 1.5], [13.37, 10.14, 13.11], [1.04, 4.64, 8.83], [11.91, 6.01, 9.64], [13.89, 13.25, 5.71], [12.06, 4.13, 13.22], [9.83, 0.86, 11.61], [5.04, 10.35, 5.17], [1.99, 12.5, 0.15], [2.98, 1.45, 2.1], [0.58, 8.28, 9.44], [1.24, 3.23, 4.9], [1.12, 2.68, 11.92]], "Se": [[10.63, 8.5, 4.02], [7.84, 11.36, 3.39], [8.73, 10.46, 11.84], [1.26, 4.24, 0.92], [3.08, 7.5, 6.72], [5.16, 14.02, 4.51], [6.26, 2.42, 11.92], [3.37, 6.59, 2.82], [4.57, 3.76, 4.61], [2.56, 10.53, 3.35], [8.45, 4.29, 3.77], [11.12, 12.74, 0.56], [2.58, 11.07, 10.81], [1.27, 6.74, 3.81], [13.55, 13.75, 11.94], [0.31, 10.44, 2.63], [6.77, 7.58, 2.91], [1.91, 13.69, 5.35], [4.04, 9.31, 10.39], [8.37, 3.78, 9.36], [1.04, 1.03, 8.56], [10.64, 11.42, 10.91], [10.15, 5.76, 6.42], [0.39, 10.25, 6.42], [9.89, 2.28, 0.94], [11.5, 13.54, 8.55], [11.95, 2.39, 6.31], [10.77, 7.69, 12.31], [7.52, 12.83, 7.04], [12.14, 4.7, 3.36]]}}, "density": {"method": "The volume that VASP's r²SCAN+rVV10 gave after the learned potential's quench.", "known_error": "It was about 4% under the measured density in 32 chalcogenide glasses and films.", "g_per_cm3": 3.44}, "thermal_conductivity": {"method": "Calculated by the harmonic theory of Allen and Feldman, in r²SCAN+rVV10 without spin, by our plane-wave PAW DFT code. That relaxed the cell's atoms again at its volume, to 0.003 eV/Å, and found its force constants by perturbation theory, at 300 eV and Γ. They were interpolated to 4×4×4 wavevectors, with the long-ranged forces of the Born charges. A mode's diffusivity sums its couplings to the others by the heat flux, and we gave that sum's delta function a Gaussian's standard deviation of 0.54 meV, which is four spacings of the lower half of the modes. The modes have Bose–Einstein statistics, and the structure is frozen at every temperature. Anharmonicity, the long free paths of sound waves, any electrons' heat and a film's interfaces are left out.", "known_error": "It usually reads low, and it failed its check on changes. For about 35 chalcogenide glasses and films at room temperature, it gave a median of about 0.75 of the measured value, and 0.6 to 1.15 for eight in ten. Most bulk selenides read about 0.7, as did Ge₂Sb₂Te₅, the best-measured film, while one laboratory's films and two Te-rich glasses mostly read high. It followed the changes among bulk Ge–Ga–Se glasses, but among like tellurides it did worse than assuming none. Other temperatures are unchecked, and many such glasses soften or crystallise below 600 K.", "at_300_k_w_per_m_k": 0.174, "along_x_y_and_z_at_300_k_w_per_m_k": [0.166, 0.16, 0.198], "by_temperature_w_per_m_k": {"100 K": 0.146, "150 K": 0.16, "200 K": 0.168, "250 K": 0.172, "300 K": 0.174, "400 K": 0.177, "500 K": 0.179, "600 K": 0.179}}, "dielectric_response": {"method": "Perturbation theory in r²SCAN+rVV10 by our DFT code, on one shifted k-point, with the ions' part from the harmonic modes at Γ. One soft mode can dominate that part in a cell.", "known_error": "These weren't checked against measurements, and defect levels in a quenched cell's gap can inflate them. In 99 chalcogenide cells the electronic constant was a median 6% above that of a method in VASP, and the static one 9%.", "electronic_dielectric_constant": 5.35, "static_dielectric_constant": 7.3, "mean_born_charges_e": {"Ge": 2.56, "S": -1.32, "Se": -0.8}}, "run_times": ["r²SCAN+rVV10 relaxation, perturbation theory with a field and Allen–Feldman sums in our DFT code (100 atoms): 658 s on 16 vCPUs (AMD EPYC)."]}